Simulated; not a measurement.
{"formula": "CsKCeS3", "space_group": "C2/c", "property": "refractive index and optical absorption", "method": {"name": "r²SCAN+rVV10 by independent particles, moved to HSE06's gap, without excitons, local fields, phonons or spin–orbit coupling", "program": "dft", "known_error": "In our tests on 54 crystals with direct gaps over 1.2 eV, it missed the refractive index measured below the gap by 3% on average, while Abbe numbers were about a quarter too high, and absorption near the edge was often only half the measured."}, "notes": ["r²SCAN+rVV10 misplaces the f levels of Ce, so the transitions from or to them are unreliable.", "The onsets share the error of HSE06's gap. In our three tests on gaps that end in an empty f level, HSE06 without spin–orbit coupling lay 0 to 1.1 eV above the measured optical gap.", "Coordinates of k are in the reciprocal axes of the conventional cell.", "The remaining notes are on the crystal's structure and ground state.", "r²SCAN leaves the 4f electron of trivalent Ce at the Fermi level, which can make an insulator a metal. A partly filled 4f shell has several states in r²SCAN, and a calculation can end in one that is up to 0.1 eV per atom above the lowest.", "The gap in r²SCAN+rVV10 is typically 20 to 30% too narrow, by our tests."], "caution": "Some of these results are doubtful; see the notes after them.", "values": {"refractive_index_at_long_wavelengths": 2.1, "electronic_permittivity": 4.42, "refractive_index_at_589_nm": 2.39, "refractive_index_at_589_nm_by_polarisation": {"perpendicular to the bc plane": 2.13, "along c": 2.48, "along b": 2.52}, "birefringence_at_long_wavelengths": 0.211, "birefringence_at_589_nm": 0.393, "abbe_number": null, "onset_of_direct_absorption_at_1_per_μm_eV": 2.32, "onset_above_band_gap_eV": 0.1, "onset_of_direct_absorption_at_10_per_μm_eV": 2.53, "direct_absorption_at_589_nm_per_μm": 0, "efficiency_of_an_ideal_solar_cell_0.5_μm_thick_by_direct_absorption_percent": 15.4}, "structure": {"cell": {"a": 7.487, "b": 15.294, "c": 7.331, "beta": 103.59}, "sites": [["Cs", "4e", 0, 0.2464, 0.25], ["K", "4e", 0, 0.9209, 0.25], ["Ce", "4e", 0, 0.5567, 0.25], ["S", "4e", 0, 0.7221, 0.25], ["S", "8f", 0.2182, 0.4524, 0.5008]], "relaxed_in": "r²SCAN+rVV10", "starting_structure": "a calculated one from the Alexandria database"}, "ground_state": {"method": "r²SCAN+rVV10", "program": "dft", "energy_above_hull_meV_per_atom": 94, "magnetic_order": "none"}, "notes_on_the_results": {"notes": ["Every transition is moved up by 0.94 eV, which makes the least direct gap 2.26 eV, as in HSE06. The band gap in HSE06 is 2.23 eV, and without phonons nothing is absorbed between the two.", "The transition across r²SCAN+rVV10's least direct gap, at a point near k = (0, 0.5, 0), is forbidden or nearly so: its Kane energy 2|p|²/m is under 0.01 eV. No transition at that point up to 3.0 eV higher has a mean Kane energy of 1 eV.", "Some polarisation reaches 1 per μm at 2.31 eV, and at 2.43 eV all of them do, a spread of 0.12 eV. The first polarisation lies nearly perpendicular to the ab plane and the last at 4° from a, 89° apart.", "Up to 9 eV, the mean ε₂, smoothed by 0.1 eV, has peaks of 4.1 at 2.8 eV and 4.6 at 7.5 eV.", "The mean index rises by 0.4996 from 656 to 486 nm, for an Abbe number of 2.8, which doesn't count, since the crystal absorbs at or near those wavelengths.", "Sunlight (AM1.5G) offers 10.2 mA/cm² above the band gap of 2.23 eV, of which a film 500 nm thick on a mirror, with no reflection at its front, absorbs 8.7. With only the radiative loss of a perfect absorber with that gap, a film's efficiency would be 15.4%.", "Spin–orbit coupling, which is left out, narrows the least direct gap by 0.12 eV, and may move the onsets by as much.", "The remaining notes are on the crystal's structure and ground state.", "Its Ce comes out tetravalent, with no moment, which is doubtful in a compound without N, O, F or Cl: in our tests Ce was trivalent in all 30 such compounds that had a gap and a measured structure, though most of their formulas ask for that. So the real crystal, if it exists, may have moments on Ce, and then a narrower gap or none, whatever the method's usual error."]}, "run_times": {"this_property": ["HSE06 single point with band energies (12 atoms, 36 k-points, bands at 4 k-points): 5.0 min on 16 vCPUs (Intel Xeon).", "r²SCAN+rVV10 single point with independent-particle optics (12 atoms, 45 k-points, 142 bands, k·p interpolation between the k-points): 1.9 min on 4 vCPUs (Intel Xeon).", "r²SCAN+rVV10 single point with independent-particle optics (12 atoms, 45 k-points, 1 k-point for the optics, 45 empty bands): 71 s on 4 vCPUs (Intel Xeon).", "Together these used 91 vCPU-minutes."]}}